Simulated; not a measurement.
{"formula": "CuMg2InS4", "space_group": "I-42m", "property": "point defect", "of": {"defect": "Zn on Cu's site"}, "method": {"name": "HSE06 supercell at one k-point, with the atoms held where r²SCAN left them after a search in PBEsol, and corrected for its size", "program": "VASP 6.6.1, with our DFT code for the band gap and the permittivities, and pydefect 0.10.1 for the correction"}, "notes": ["Charges from +1 to −1 were calculated, in a supercell of 48 atoms whose images lie 10.5 Å apart. There, at one mean-value k-point, away from Γ, VASP relaxed ten defect structures with PBEsol, and then, with r²SCAN, the best at each charge that the defect held. A relaxation stops, often at its first step in the second functional, once it is predicted to gain under 4 meV more in the first or 8 meV in the second, and that gain is counted. One that runs out of steps may have up to 50 meV left. The size correction (after Kumagai and Oba) uses a static permittivity of 7.9 to 8.0 by axis.", "Only the nearest neighbours are listed, so longer bonds may be left out.", "The remaining notes are on the crystal's structure and ground state.", "r²SCAN puts Cu's and Ag's filled d levels too high, so such a compound's gap is typically 0.6 to 1.1 eV too narrow, and can close."], "caution": "Some of these results are doubtful; see the notes after them.", "values": {"host_band_gap_eV": 2.4, "stable_charges": [1, 0], "further_charges_may_be_stable": true, "transition_levels": [{"charges": "+1/0", "above_valence_band_eV": 2.35, "below_conduction_band_eV": 0.05, "kind": "shallow donor"}]}, "structure": {"cell": {"a": 5.609, "c": 11.159}, "sites": [["Cu", "2a", 0, 0, 0], ["Mg", "4d", 0, 0.5, 0.25], ["In", "2b", 0, 0, 0.5], ["S", "8i", 0.2385, 0.2385, 0.1223]], "relaxed_in": "r²SCAN", "starting_structure": "a calculated one, made by putting other elements into a structure from the Materials Project or the Crystallography Open Database and relaxing it with the learned potential PET-OMat"}, "ground_state": {"method": "r²SCAN", "program": "our DFT code", "energy_above_hull_meV_per_atom": 28, "magnetic_order": "none"}, "notes_on_the_results": {"notes": ["VASP then ran HSE06 on two of the defect's structures and on the perfect cell, with the atoms held. Those are the states that were stable in r²SCAN or might become so, and the hybrid hasn't tested any other charge. The valence-band top is the perfect cell's highest level, moved by r²SCAN's step from its k-point to the true top, and the gap of 2.4 eV is HSE06's by our DFT code.", "As the Fermi level rises through the gap, the defect's charge goes from +1 to 0. (+1/0) is shallow: no deeper state of its electron was found, and a hydrogen-like model with a calculated band mass of 0.24 free-electron masses binds it by roughly 0.052 eV. No negative state was found to be stable in the gap (but no starting structure put a second electron into the first one's distortion).", "Counting from the valence-band top, the study from r²SCAN's energies, in the same gap, has (+1/0) at 2.27 eV. That study's energy at a charge of 0 isn't plain r²SCAN's, whose self-interaction tends to spread a carrier. The trapped electron's energy is taken from its orbital, as calculated in the same structure without that carrier. Not all of that study's levels are settled.", "At a charge of +1, it has 4 S at 2.37 Å, where Cu had 4 S at 2.33 Å.", "At a charge of −1 the extra electrons spread widely from each of the search's usual starting structures that settled in PBEsol, whose conduction band lies too low. So three distorted starting structures were relaxed again at a k-point where that band lies 0.39 eV higher. The lowest structure that kept those electrons localised was relaxed in r²SCAN at the usual k-point, and kept them there too.", "A shallow level's depth isn't the hybrid's own, since the model takes its mass and permittivity from the study in r²SCAN. HSE06 often makes so wide a gap too narrow, by a few tenths of an eV or, in the widest, by over 2 eV, so levels may lie further from one edge or both than is given, and one just inside the true gap may be missed."], "on_the_method": {"known_error": "Twenty donors' levels were 0.13 eV from measured ones on average, but the eight deeper than 0.1 eV were 0.3 off and the worst 1.2."}}, "run_times": {"this_property": ["Our DFT code, r²SCAN single point (8 atoms, 75 k-points): 8 s on 4 vCPUs (AMD EPYC).", "Our DFT code, HSE06 single point (8 atoms, 75 k-points): 22 s on 16 vCPUs (AMD EPYC).", "Our DFT code, r²SCAN single point with band energies (8 atoms, 5×5×5 k-mesh, bands at 4 k-points): 8 s on 4 vCPUs (AMD EPYC).", "Our DFT code, r²SCAN DFPT Γ-point phonons, permittivity and Born charges with their ground state (8 atoms, 5×5×5 k-mesh, further k-points of its own for the field's response): 29 s on 16 vCPUs (AMD EPYC).", "pydefect, finite-size charge corrections, 14 runs: 2 to 3 s each on 4 vCPUs, summing to 36 s.", "Its runs, timed or not, include those on the perfect crystal, and the semilocal search for the defect's structures."]}}